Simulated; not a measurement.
{"formula": "Hf3O3N2", "space_group": "Cm", "property": "band gap under pressure", "method": {"name": "r²SCAN, from cells of slightly less and more volume with the shape and atoms relaxed, at 0 K", "program": "dft", "known_error": "In our tests of r²SCAN on nine mostly stiff crystals without moments, the gap's dE/d ln V was on average 1.0 eV from the measured one and its dE/dP 7 meV per GPa, though a soft crystal's error per GPa can be many times that."}, "notes": ["The slopes leave out spin–orbit coupling, which can change them.", "The remaining notes are on the crystal's structure and ground state.", "The gap in r²SCAN is typically 20 to 30% too narrow, by our tests."], "caution": "Some of these results are doubtful; see the notes after them.", "structure": {"cell": {"a": 10.568, "b": 3.988, "c": 10.609, "beta": 90.64}, "sites": [["Hf", "2a", 0, 0, 0], ["Hf", "2a", 0.0063, 0, 0.3844], ["Hf", "2a", 0.055, 0, 0.6908], ["Hf", "2a", 0.6798, 0, 0.1912], ["Hf", "2a", 0.7188, 0, 0.4992], ["Hf", "2a", 0.7263, 0, 0.8844], ["O", "2a", 0.1095, 0, 0.1823], ["O", "2a", 0.5532, 0, 0.0202], ["O", "2a", 0.6149, 0, 0.6883], ["O", "2a", 0.8179, 0, 0.3276], ["O", "2a", 0.9054, 0, 0.8198], ["O", "2a", 0.9073, 0, 0.5551], ["N", "2a", 0.1588, 0, 0.8652], ["N", "2a", 0.1623, 0, 0.5205], ["N", "2a", 0.5637, 0, 0.3606], ["N", "2a", 0.8168, 0, 0.0552]], "relaxed_in": "r²SCAN", "starting_structure": "a calculated one from the Alexandria database"}, "values": {"gap_slope_with_pressure_meV_per_GPa": 3.6, "gap_slope_with_log_volume_eV": -0.69, "least_direct_gap_slope_with_log_volume_eV": -0.66, "hydrostatic_bulk_modulus_GPa": 194}, "ground_state": {"method": "r²SCAN", "program": "dft", "energy_above_hull_meV_per_atom": 58, "band_gap_eV": 3.69, "band_gap_with_spin_orbit_eV": 3.67, "magnetic_order": "none"}, "notes_on_the_results": {"notes": ["With 2% less and more volume (steps of 0.02 in ln V), and the shape and atoms relaxed, the pressure changes by +4.06 and −3.71 GPa, which is a bulk modulus of 194 GPa. Each 1% of volume changes a by 0.33%, b by 0.27% and c by 0.40%, and the angles too.", "The r²SCAN gap changes by +14 meV when squeezed and by −14 meV when stretched, so dE/d ln V is −0.69 eV and dE/dP is 3.6 meV per GPa.", "The least direct gap changes by +13 meV when squeezed and by −13 meV when stretched, so its dE/d ln V is −0.66 eV and its dE/dP is 3.4 meV per GPa.", "A slope of under 1 eV in the volume is within the method's error, so even its sign is unsure.", "The remaining notes are on the crystal's structure and ground state.", "The crystal lies 58 meV per atom above another structure of this formula, one from our own calculations in space group Cmc2_1."]}, "run_times": {"this_property": ["r²SCAN relaxation in a fixed cell, 7 runs (16 atoms, 180 k-points): from 23 s (3 steps) to 47 s (6 steps) on 16 vCPUs (AMD EPYC), summing to 4.3 min.", "r²SCAN single point with band energies, 3 runs (16 atoms, 48 k-points): from 30 s (bands at 40 k-points) to 31 s (bands at 41 k-points) on 4 vCPUs (AMD EPYC), summing to 92 s.", "Together these used 76 vCPU-minutes."]}}